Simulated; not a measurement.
{"formula": "La2CoF8", "space_group": "C2/m", "property": "band gap", "method": {"name": "HSE06, without phonons or spin–orbit coupling", "program": "dft", "known_error": "In our tests on 44 magnetic insulators of 3d metals, HSE06 missed the measured gap, mostly an edge of absorption, by 0.7 eV on average, and was usually too wide."}, "notes": ["The least direct gap is taken within one spin.", "Excitations within a partly filled d shell can absorb light far below this gap.", "Coordinates of k are in the reciprocal axes of the conventional cell.", "The remaining notes are on the crystal's structure and ground state.", "r²SCAN+U can choose the wrong magnetic order, or give one to a crystal that really has none."], "caution": "The crystal's structure or ground state is in some doubt; see the notes after the results.", "values": {"band_gap_eV": 5.02, "gap_type": "indirect", "valence_top_at": "zone-boundary point k = (1, 0, 0)", "conduction_bottom_at": "zone-boundary point k = (0, 0, 0.5)", "least_direct_gap_eV": 5.08, "least_direct_gap_at": "zone-boundary point k = (0, 0, 0.5)", "sizes_of_the_largest_moments_within_atomic_spheres_μB": {"Co": 2.62}}, "structure": {"cell": {"a": 10.017, "b": 7.49, "c": 4.744, "beta": 109.25}, "sites": [["La", "4i", 0.3225, 0, 0.6277], ["Co", "2a", 0, 0, 0], ["F", "4i", 0.1275, 0, 0.767], ["F", "4i", 0.4173, 0, 0.1959], ["F", "8j", 0.1416, 0.187, 0.267]], "relaxed_in": "r²SCAN+U (U = 2.3 eV on Co)", "starting_structure": "a calculated one from the Alexandria database"}, "ground_state": {"method": "r²SCAN+U", "program": "dft", "energy_above_hull_meV_per_atom": 78, "band_gap_eV": 3.85, "magnetic_order": "ferromagnetic", "kind_of_order_is_decided_in_this_method": false}, "notes_on_the_results": {"notes": ["Both edges belong to the minority spin.", "The remaining notes are on the crystal's structure and ground state.", "The magnetic order is undecided, since the lowest states are too close to rank with confidence.", "The gap depends on the order: in r²SCAN+U and on the same k-points, another state, with opposed spins and no net moment, has a gap that is 0.05 eV wider."]}, "run_times": {"this_property": ["HSE06 single point with band energies (11 atoms, 36 k-points, bands at 6 k-points, spin-polarised): 28 s on 16 vCPUs (AMD EPYC)."]}}